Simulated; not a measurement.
{"formula": "Ba2CuAu3Sb4", "space_group": "P-4m2", "property": "optical response and colour of a metal", "method": {"name": "r²SCAN+rVV10", "program": "dft", "known_error": "In our tests on 21 metals, its reflectance near 633 nm missed the measured one by 4 percentage points in the median, but by 19 to 28 in copper, TiN and AuAl₂, and in an earlier test by 38 in VN."}, "notes": ["The spectrum is that of independent particles, without local fields or spin–orbit coupling. The free electrons' damping isn't calculated, but taken as 0.1 eV. The transitions between bands are smeared by 0.1 eV, and their lifetimes, which would smooth peaks and dips, are left out.", "A reflectance is a flat surface's at normal incidence, and the colour is that of its mirror reflection in daylight. They and ε are means over polarisations. The film is free-standing and has that mean ε, and the sunlight is AM1.5G. The sphere is far smaller than the wavelength, and a value for a range is a mean over photon energy.", "r²SCAN+rVV10 puts the filled d bands of Au too high, so any transitions from them begin too low, in a true metal by some tenths of an eV.", "The lowest plasmon is taken as the first energy at which ε₁ rises through zero with an ε₂ under 2, or under 5 if that zero is sharp. The strongest peak of energy loss can lie far higher. Over 8 eV ε₁ often grazes zero, so the plasmon can be many eV wide, and another zero could have counted. Its energy hasn't been tested against measurement."], "values": {"unscreened_plasma_energy_of_free_electrons_eV": 4.17, "least_unscreened_plasma_energy_over_polarisations_eV": 2.39, "polarisation_of_plasmon_and_onset": "across c", "lowest_plasmon_eV": 11.45, "interband_onset_eV": null, "reflectance_percent": {"450 nm": 49, "550 nm": 46, "633 nm": 45, "650 nm": 44}, "permittivity_at_633_nm": {"ε1": 6.8, "ε2": 15}, "interband_ε2": {"0.5 eV": 41, "0.75 eV": 23, "1 eV": 16, "1.25 eV": 8.5, "1.5 eV": 8.3, "2 eV": 15, "3 eV": 13, "5 eV": 7.5}, "colour_CIELAB": {"L*": 74, "a*": -2, "b*": -2, "C*": 3}, "sunlight_absorbed_by_an_opaque_piece_percent": 48, "daylight_through_a_10_nm_film_percent": 27, "width_of_hyperbolic_range_eV": 0.0, "absorption_of_a_small_sphere_in_water_um2_per_um3": {"400 to 700 nm": 15, "700 to 1350 nm": 8.5}, "mean_interband_ε2_from_800_to_2500_nm": 17}, "structure": {"cell": {"a": 4.816, "c": 11.097}, "sites": [["Ba", "2g", 0, 0.5, 0.2391], ["Cu", "1a", 0, 0, 0], ["Au", "1b", 0.5, 0.5, 0], ["Au", "2g", 0, 0.5, 0.6341], ["Sb", "1c", 0.5, 0.5, 0.5], ["Sb", "1d", 0, 0, 0.5], ["Sb", "2g", 0, 0.5, 0.8779]], "relaxed_in": "r²SCAN+rVV10", "starting_structure": "a calculated one from the Alexandria database"}, "ground_state": {"method": "r²SCAN+rVV10", "program": "dft", "energy_above_hull_meV_per_atom": 28, "magnetic_order": "none"}, "notes_on_the_results": {"notes": ["The free electrons' plasma energy is 4.17 eV (4.8 across c and 2.4 along c). The plasmon is given for light polarised across c, where the crystal conducts best. That polarisation's ε₁ first rises through zero at 1.55 eV, but with an ε₂ of 9.6 that is too damped to count as a plasmon. The lowest zero that is sharp, or has little loss, is the plasmon at 11.45 eV.", "Up to 8 eV, the mean ε₂ of the transitions between bands has a local peak of 17 at 2.4 eV. For light polarised across c, the ε₂ of the transitions between bands is already over 1 at 0.3 eV, the lowest energy that is looked at, so no onset is given. A clear window, in which it stays under 1 just above the plasmon, is looked for only where the plasmon lies under 5 eV.", "At 633 nm, depending on the polarisation, it reflects 44% across c and 46% along c, a contrast of 3 points by the unrounded values.", "Between 0.5 and 5 eV, a small sphere of it in water absorbs with its most prominent peak at 1.48 eV, where its cross-section for each volume is 12 μm² per μm³ and ε is −2.2 + 9.4i for the polarisation that absorbs most. By 5 eV that cross-section has risen further, to 71. The sphere's plasmon needs ε₁ near −3.5 and a small ε₂.", "From 3.84 eV to 4.75 eV, ε₁ is negative for one polarisation and positive for another, and that is the widest of several such stretches. But to count as hyperbolic it has to be larger in size than ε₂ in both, and no such range is 0.05 eV wide. Within that stretch it comes nearest at 4.25 eV, where ε is −1.9 + 8.0i across c and 2.0 + 8.2i along c."]}, "run_times": {"this_property": ["r²SCAN+rVV10 single point with independent-particle optics (10 atoms, 256 k-points, 128-point k-mesh for the optics, 162 bands, k·p interpolation between the k-points): 2.4 min on 4 vCPUs (AMD EPYC)."]}}